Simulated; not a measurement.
{"formula": "LaRh3GaB", "space_group": "Cmcm", "property": "electric field gradients and quadrupole couplings", "method": {"name": "r²SCAN", "program": "dft", "known_error": "In our tests on 74 crystals, 83 quadrupole couplings of various elements lay typically 10% from the measured ones, and within 25% four times in five, though small ones can be far off."}, "notes": ["The gradients are for atoms at rest. Vzz is the tensor's principal value of largest size. A coupling is the size of eQVzz/h, for the isotope's tabulated quadrupole moment Q (Stone, IAEA, INDC(NDS)-0833, 2021). A site's number counts its element's sites in the structure's order."], "caution": "Some of these results are doubtful; see the notes after them.", "structure": {"cell": {"a": 5.788, "b": 12.218, "c": 5.79}, "sites": [["La", "4c", 0, 0.2486, 0.25], ["Rh", "4c", 0, 0.6865, 0.25], ["Rh", "8e", 0.2548, 0, 0], ["Ga", "4c", 0, 0.8842, 0.25], ["B", "4c", 0, 0.5169, 0.25]], "relaxed_in": "r²SCAN", "starting_structure": "a calculated one from the Alexandria database"}, "values": {"sites": {"La": {"Vzz_1e21_V_per_m2": 3.81, "asymmetry": 0.4, "isotope": "139La", "quadrupole_coupling_size_MHz": 19.0, "highest_NQR_line_MHz": 4.0}, "Rh1": {"Vzz_1e21_V_per_m2": -14.0, "asymmetry": 0.14}, "Rh2": {"Vzz_1e21_V_per_m2": 3.33, "asymmetry": 0.49}, "Ga": {"Vzz_1e21_V_per_m2": -9.23, "asymmetry": 0.05, "Vzz_axis": "along b (towards a neighbouring Rh)", "isotope": "69Ga", "quadrupole_coupling_size_MHz": 38.2, "highest_NQR_line_MHz": 19.1}, "B": {"Vzz_1e21_V_per_m2": 0.83, "asymmetry": 0.09, "isotope": "11B", "quadrupole_coupling_size_MHz": 0.814, "highest_NQR_line_MHz": 0.408}}}, "ground_state": {"method": "r²SCAN", "program": "dft", "energy_above_hull_meV_per_atom": 72, "magnetic_order": "none"}, "notes_on_the_results": {"notes": ["By Löwdin's projections, Ga's p orbital along the axis of Vzz holds 0.88 electrons, and the two across it 0.68 each on average. These counts move charge from anions to cations, so they compare only between sites with like neighbours, and to about 0.03 electron. In our tests an imbalance of under 0.2 electron followed the gradient poorly.", "At La, Rh1, Rh2 and B, a coarser mesh of k-points may change the gradient by up to a quarter, or by 0.04 × 10²¹ V/m² where it is small."]}, "run_times": {"this_property": ["r²SCAN single point with electric field gradients, 2 runs (12 atoms): 13 s (972 k-points) and 14 s (480 k-points) on 16 vCPUs.", "r²SCAN single point (12 atoms, 480 k-points): 13 s on 16 vCPUs (AMD EPYC).", "Together these used 11 vCPU-minutes."]}}